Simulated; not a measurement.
{"formula": "Yb2CdS4", "space_group": "Fd-3m", "property": "a calculation that gave no result", "of": "relaxed structure and ground state", "method": {"name": "LAK", "program": "VASP 6.6.1", "in_general": "The crystal is relaxed with density functional theory in VASP, a plane-wave PAW code, using LAK, a meta-GGA functional, with spin. DFT starts from a learned potential's guess (PET-MAD or PET-OMat) where that lies near the starting structure, and from the starting structure too where the guess goes far. A few collinear magnetic orders are tried wherever a moment survives, and the relaxation keeps the starting symmetry unless such an order lowers it. All this is at 0 K, for perfectly ordered crystals, without zero-point energy, spin–orbit coupling, a Hubbard U or long-range dispersion forces. VASP gives the energies, forces and stresses, and our own optimiser moves the atoms and the cell, with the stress corrected for the finite cutoff."}, "notes": ["Its times may leave out other runs that it had begun."], "structure": {"relaxed_in": null, "starting_structure": "a calculated one from the Materials Project", "before_relaxation": {"space_group": "Fd-3m", "origin_choice": 2, "cell": {"a": 11.348}, "sites": [["Yb", "16c", 0, 0, 0], ["Cd", "8b", 0.375, 0.375, 0.375], ["S", "32e", 0.2451, 0.2451, 0.2451]]}}, "notes_on_the_results": {"notes": ["It was stopped before it finished."]}, "run_times": {"this_calculation": ["VASP, LAK single point, 4 runs (14 atoms, light settings): from 8.1 min (4×4×4 k-mesh) to 4.3 h (4×4×4 k-mesh, spin-polarised) on 4 vCPUs (AMD EPYC), summing to 7.1 h.", "VASP, LAK single point, 4 runs (spin-polarised): from 93 min (14 atoms, 5×5×5 k-mesh) to 5.5 h (28 atoms, 32 k-points, light settings) on 16 vCPUs, summing to 14 h.", "The learned potential PET-OMat, finite-difference Hessian to precondition DFT's relaxation, 3 runs: from 7 s to 13 s (both of those: 14 atoms) on 4 vCPUs, summing to 31 s.", "VASP, LAK relaxation, 3 runs (spin-polarised): from 30 min (14 atoms, 5×5×5 k-mesh, 4 steps) to 4.7 h (28 atoms, 36 k-points, 4 steps) on 16 vCPUs (AMD EPYC), summing to 7.8 h.", "VASP, LAK single point, unfinished (14 atoms, 4×4×4 k-mesh, spin-polarised, light settings): 6.0 h on 4 vCPUs (AMD EPYC).", "VASP, LAK single point, unfinished (28 atoms, 64 k-points, spin-polarised): 6.0 h on 16 vCPUs (Intel Xeon).", "Together these used 499 vCPU-hours."]}}